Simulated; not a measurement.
{"formula": "K2Ca4USi4O16", "space_group": "P-1", "property": "spin–orbit splittings at the band edges", "method": {"name": "r²SCAN with spin–orbit coupling", "program": "dft", "known_error": "In our tests on 11 semiconductors with no atom heavier than tellurium, r²SCAN's split-off energies were typically 5% under the measured ones (in Carrier and Wei, arXiv:cond-mat/0403409), while its gaps are usually too narrow, and its spin splittings have had only one test against measurement (Sakano et al., arXiv:1205.3005)."}, "notes": ["The bands, and so the gap, were made self-consistent with spin–orbit coupling, with no atom moved.", "The crystal has an inversion, which with time reversal keeps every level twofold, so no band's spins are split.", "Coordinates of k are in the reciprocal axes of the conventional cell.", "The remaining notes are on the crystal's structure and ground state.", "Where empty 5f levels set the gap, that in r²SCAN can be far narrower than a hybrid functional's, and we haven't tested it against measurement.", "With spin–orbit coupling a gap in r²SCAN is usually too narrow, so it needn't be nearer the real one than the gap without."], "values": {"r²SCAN_gap_without_the_coupling_eV": 2.32, "r²SCAN_gap_with_the_coupling_eV": 2.22, "valence_top_at": "Γ", "conduction_bottom_at": "zone-boundary point k = (0, 0, 0.5)", "valence_spin_splitting_meV": 0, "valence_spin_splitting_coefficient_α_eV_Å": 0, "conduction_spin_splitting_meV": 0, "conduction_spin_splitting_coefficient_α_eV_Å": 0}, "structure": {"cell": {"a": 6.644, "b": 6.693, "c": 9.689, "alpha": 98.32, "beta": 93.77, "gamma": 112.22}, "sites": [["K", "2i", 0.3287, 0.6811, 0.9578], ["Ca", "2i", 0.2257, 0.9676, 0.3878], ["Ca", "2i", 0.2592, 0.5148, 0.5725], ["U", "1a", 0, 0, 0], ["Si", "2i", 0.2445, 0.4787, 0.2648], ["Si", "2i", 0.3268, 0.0827, 0.7116], ["O", "2i", 0.0797, 0.5533, 0.3545], ["O", "2i", 0.1433, 0.3491, 0.1043], ["O", "2i", 0.1608, 0.9293, 0.1354], ["O", "2i", 0.1625, 0.155, 0.6202], ["O", "2i", 0.257, 0.0207, 0.8631], ["O", "2i", 0.3527, 0.3564, 0.3605], ["O", "2i", 0.3748, 0.8942, 0.6125], ["O", "2i", 0.439, 0.7046, 0.2384]], "relaxed_in": "r²SCAN", "starting_structure": "a measured one from the Crystallography Open Database"}, "ground_state": {"method": "r²SCAN", "program": "dft", "energy_above_hull_meV_per_atom": 3, "magnetic_order": "none"}, "notes_on_the_results": {"notes": ["Without the coupling, neither edge is a threefold level that lies clear of the other bands, so no split-off energy is given."]}, "run_times": {"this_property": ["r²SCAN+SOC single point with band energies (27 atoms, 24 k-points, with a search for the band edges over many further k-points): 10 min on 16 vCPUs (AMD EPYC)."]}}